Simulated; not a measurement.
{"formula": "In2(SO4)3·5H2O", "space_group": "P-1", "property": "band gap under pressure", "method": {"name": "r²SCAN+rVV10, from cells of slightly less and more volume with the shape and atoms relaxed, at 0 K", "program": "dft", "known_error": "In our tests of r²SCAN on nine mostly stiff crystals without moments, the gap's dE/d ln V was on average 1.0 eV from the measured one and its dE/dP 7 meV per GPa, though a soft crystal's error per GPa can be many times that."}, "notes": ["Its molecules, chains or layers are only weakly bound to one another, so the modulus, and any slope per GPa, is rough.", "The remaining notes are on the crystal's structure and ground state.", "The gap in r²SCAN+rVV10 is typically 20 to 30% too narrow, by our tests."], "caution": "Some of these results are doubtful; see the notes after them.", "structure": {"cell": {"a": 5.62, "b": 10.728, "c": 11.366, "alpha": 88.53, "beta": 88.45, "gamma": 79.38}, "sites": [["In", "1a", 0, 0, 0], ["In", "1b", 0, 0, 0.5], ["In", "2i", 0.4106, 0.3869, 0.2575], ["H", "2i", 0.1247, 0.616, 0.1668], ["H", "2i", 0.1532, 0.6202, 0.3085], ["H", "2i", 0.2357, 0.6074, 0.9283], ["H", "2i", 0.3021, 0.5869, 0.5524], ["H", "2i", 0.3413, 0.9387, 0.1613], ["H", "2i", 0.3475, 0.8123, 0.0928], ["H", "2i", 0.3707, 0.4659, 0.8984], ["H", "2i", 0.3699, 0.4473, 0.6072], ["H", "2i", 0.4046, 0.9518, 0.3674], ["H", "2i", 0.4292, 0.8188, 0.4373], ["S", "2i", 0.1252, 0.2922, 0.4948], ["S", "2i", 0.2141, 0.2693, 0.0096], ["S", "2i", 0.3051, 0.912, 0.747], ["O", "2i", 0.0243, 0.6669, 0.0323], ["O", "2i", 0.1153, 0.6698, 0.4487], ["O", "2i", 0.1133, 0.9953, 0.6804], ["O", "2i", 0.1356, 0.3748, 0.3883], ["O", "2i", 0.1587, 0.1593, 0.4551], ["O", "2i", 0.2199, 0.5795, 0.2348], ["O", "2i", 0.2221, 0.2931, 0.1378], ["O", "2i", 0.2114, 0.8872, 0.8672], ["O", "2i", 0.2465, 0.1297, 0.9933], ["O", "2i", 0.2377, 0.8873, 0.1236], ["O", "2i", 0.3408, 0.9065, 0.4344], ["O", "2i", 0.3198, 0.3037, 0.5759], ["O", "2i", 0.3463, 0.5558, 0.8721], ["O", "2i", 0.3647, 0.7877, 0.6873], ["O", "2i", 0.4131, 0.3136, 0.9444], ["O", "2i", 0.399, 0.5349, 0.6126], ["O", "2i", 0.4811, 0.0289, 0.2473]], "relaxed_in": "r²SCAN+rVV10", "starting_structure": "a calculated one from the Materials Project"}, "values": {"gap_slope_with_pressure_meV_per_GPa": null, "gap_slope_with_log_volume_eV": null, "least_direct_gap_slope_with_log_volume_eV": -3.38, "hydrostatic_bulk_modulus_GPa": 32.6}, "ground_state": {"method": "r²SCAN+rVV10", "program": "dft", "energy_above_hull_meV_per_atom": 0, "band_gap_eV": 5.04, "magnetic_order": "none"}, "notes_on_the_results": {"notes": ["With 2% less and more volume (steps of 0.02 in ln V), and the shape and atoms relaxed, the pressure changes by +0.67 and −0.63 GPa, which is a bulk modulus of 32.6 GPa. Each 1% of volume changes a by 0.45%, b by 0.26% and c by 0.30%, and the angles too.", "The r²SCAN+rVV10 gap changes by +57 meV when squeezed and by −67 meV when stretched. Those make no single slope, as the top of the valence bands moves to another k-point when stretched. The squeezed side alone gives a dE/d ln V of −2.87 eV and the stretched side −3.35, and neither counts as a result.", "The least direct gap changes by +66 meV when squeezed and by −70 meV when stretched, so its dE/d ln V is −3.38 eV and its dE/dP is 103.9 meV per GPa."]}, "run_times": {"this_property": ["r²SCAN+rVV10 relaxation in a fixed cell, 9 runs (64 atoms, 64 k-points): from 57 s (1 step) to 6.7 min (8 steps) on 16 vCPUs, summing to 28 min.", "r²SCAN+rVV10 single point with band energies, 3 runs (64 atoms, 16 k-points): from 19 s (bands at 21 k-points) to 52 s (bands at 44 k-points) on 16 vCPUs, summing to 93 s.", "Together these used 8.0 vCPU-hours."]}}